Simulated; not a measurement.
{"formula": "NaAg2Be2F7", "space_group": "R32", "property": "effective masses", "method": {"name": "r²SCAN without spin–orbit coupling or phonons, as the bare bands' conductivity masses, averaged over each edge's carriers at 300 K", "program": "The DFT code and BoltzTraP2 26.3.1", "known_error": "We have no test on bands as narrow as its holes', whose masses depend strongly on the functional, and whose real carriers often hop as small polarons, while in our tests the electrons' masses of 12 semiconductors were 8% off HSE06's."}, "notes": ["A carrier's mass is the harmonic mean over directions.", "The distance to the next band is the least at one k-point, among the states within 0.1 eV of the edge.", "Coordinates of k are in the reciprocal axes of the conventional cell.", "The remaining notes are on the crystal's structure and ground state.", "r²SCAN puts Cu's and Ag's filled d levels too high, so such a compound's gap is typically 1 to 2 eV too narrow, and can close."], "structure": {"cell": {"a": 4.993, "c": 20.612}, "sites": [["Na", "3a", 0, 0, 0], ["Ag", "6c", 0, 0, 0.1771], ["Be", "6c", 0, 0, 0.4224], ["F", "3b", 0, 0, 0.5], ["F", "18f", 0.0152, 0.3077, 0.5922]], "relaxed_in": "r²SCAN", "starting_structure": "a calculated one from the Alexandria database"}, "values": {"electron_mass_mₑ": 0.83, "electron_masses_by_direction_mₑ": {"in the ab plane": 0.73, "along c": 1.1}, "electron_density_of_states_mass_mₑ": 0.82, "effective_density_of_conduction_states_at_300_K_per_cm3": 1.9e+19, "conduction_bottom_at": "Γ", "distance_to_the_next_conduction_band_eV": "over 5", "hole_mass_mₑ": 23, "hole_masses_by_direction_mₑ": {"in the ab plane": 18, "along c": 45}, "hole_density_of_states_mass_mₑ": 23, "effective_density_of_valence_states_at_300_K_per_cm3": 2.8e+21, "valence_top_at": "zone-boundary point k = (0, 0.5, 1)", "distance_to_the_next_valence_band_eV": 0.0}, "ground_state": {"method": "r²SCAN", "program": "dft", "energy_above_hull_meV_per_atom": 44, "magnetic_order": "none"}, "notes_on_the_results": {"notes": ["Electrons, whose edge lies at Γ: 0.73 mₑ in the ab plane and 1.12 along c, with a harmonic mean of 0.83. Their density-of-states mass, with all bands and valleys, is 0.82 mₑ. At the edge's own wavevector, the next band lies 6.26 eV higher. Among the states within 0.1 eV of the edge, that vertical distance falls to about 5.46 eV."]}, "run_times": {"this_property": ["r²SCAN single point with band energies, 2 runs (12 atoms, 108 k-points): 19 s (bands at 48 k-points) and 19 s (bands at 70 k-points) on 4 vCPUs (Intel Xeon).", "r²SCAN single point with band energies, 3 runs (12 atoms, 108 k-points): from 13 s (bands at 179 k-points) to 20 s (bands at 320 k-points) on 16 vCPUs (Intel Xeon), summing to 49 s.", "BoltzTraP2, band interpolation and Boltzmann transport (12 atoms, 7 bands, 257 irreducible k-points): 6 s on 4 vCPUs (Intel Xeon).", "Together these used 16 vCPU-minutes."]}}